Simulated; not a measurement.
{"formula": "Li5SbO5", "space_group": "C2/m", "property": "Seebeck coefficient against doping and temperature", "of": {"carriers": "holes"}, "method": {"name": "Boltzmann equation at a constant relaxation time, on HSE06's bands with spin–orbit coupling, as our own script fitted them to its levels and r²SCAN's", "program": "The DFT code and BoltzTraP2 26.3.1", "known_error": "In our only tests with gaps over 1 eV in r²SCAN, on three oxides and TiCoSb, whose gaps reach 2.2 eV, it fell short of all 14 measured coefficients, typically by a third."}, "notes": ["BoltzTraP2 interpolated the bands from 411 k-points that symmetry leaves distinct, and misses further points near the edges by about 2 meV.", "Each mass is that of one parabolic band with as many holes and the same conductivity or Seebeck coefficient.", "The values without an axis are for grains of all orientations side by side. In so low a symmetry the axes are the conductivity's principal ones, which are found anew at each doping and temperature.", "While one sign of carrier conducts, the coefficient depends on how the relaxation time changes with energy, and not on its length. The second set of values has scattering in proportion to the density of states, which in doped crystals missed measurements by more, nearly always falling short, and sometimes had the wrong sign.", "Doping only moves the Fermi level in the static crystal's bands, which is crude at 10²¹ per cm³. Phonon drag and polarons are left out, and whether the crystal can be so doped or so heated isn't calculated.", "The remaining notes are on the crystal's structure and ground state.", "The gap in r²SCAN is typically 20 to 30% too narrow, by our tests."], "caution": "Some of these results are doubtful; see the notes after them.", "values": {"net_doping_per_cm3": [1e+18, 1e+19, 1e+20, 1e+21], "seebeck_coefficient_microvolt_per_K": {"300 K": [648, 451, 266, 144], "600 K": [794, 596, 400, 218], "900 K": [848, 650, 452, 259]}, "seebeck_coefficient_with_scattering_by_density_of_states_microvolt_per_K": {"300 K": [553, 356, 166, 19], "600 K": [679, 480, 285, 114], "900 K": [756, 558, 361, 177]}, "seebeck_coefficient_by_axis_microvolt_per_K": {"best conducting": {"300 K": [630, 432, 245, 116], "600 K": [768, 570, 374, 196], "900 K": [827, 629, 432, 240]}, "second": {"300 K": [644, 447, 263, 222], "600 K": [866, 667, 468, 266], "900 K": [890, 691, 492, 292]}, "third": {"300 K": [798, 601, 413, 139], "600 K": [784, 586, 390, 207], "900 K": [837, 639, 441, 248]}}, "conductivity_over_relaxation_time_1e18_per_ohm_m_s": {"300 K": [0.02, 0.2, 1.9, 15], "600 K": [0.014, 0.14, 1.3, 12], "900 K": [0.011, 0.11, 1.1, 10]}, "conductivity_over_relaxation_time_by_axis_1e18_per_ohm_m_s": {"best conducting": {"300 K": [0.045, 0.44, 4.2, 28], "600 K": [0.025, 0.25, 2.4, 21], "900 K": [0.018, 0.18, 1.8, 16]}, "second": {"300 K": [0.0091, 0.09, 0.87, 10], "600 K": [0.0099, 0.099, 1.0, 11], "900 K": [0.01, 0.1, 1.0, 10]}, "third": {"300 K": [0.0057, 0.058, 0.64, 6.7], "600 K": [0.0059, 0.059, 0.58, 5.1], "900 K": [0.0045, 0.045, 0.44, 4.2]}}, "fermi_level_below_the_valence_band_top_eV": {"300 K": [-0.12, -0.06, 0.0, 0.09], "600 K": [-0.33, -0.21, -0.09, 0.04], "900 K": [-0.57, -0.39, -0.21, -0.02]}, "conductivity_mass_in_electron_masses": {"300 K": [1.4, 1.4, 1.5, 1.9], "600 K": [2.1, 2.1, 2.1, 2.3], "900 K": [2.6, 2.6, 2.6, 2.7]}, "seebeck_mass_in_electron_masses": {"300 K": [3.3, 3.3, 3.6, 5.7], "600 K": [5.1, 5.1, 5.2, 5.6], "900 K": [5.2, 5.2, 5.2, 5.2]}, "highest_power_factor_over_relaxation_time_1e10_W_per_m_K2_s": {"300 K": 31, "600 K": 58, "900 K": 69}, "doping_at_that_power_factor_per_cm3": {"300 K": 1e+21, "600 K": 1e+21, "900 K": 1e+21}, "seebeck_coefficient_at_that_power_factor_microvolt_per_K": {"300 K": 144, "600 K": 218, "900 K": 259}, "gap_of_these_bands_eV": 4.96}, "structure": {"cell": {"a": 9.676, "b": 4.006, "c": 5.794, "beta": 108.88}, "sites": [["Li", "2a", 0, 0, 0], ["Li", "4i", 0.2867, 0, 0.1555], ["Li", "4i", 0.3108, 0, 0.6401], ["Sb", "2c", 0, 0, 0.5], ["O", "2d", 0, 0.5, 0.5], ["O", "4i", 0.1446, 0, 0.3264], ["O", "4i", 0.1571, 0, 0.8174]], "relaxed_in": "r²SCAN", "starting_structure": "a measured one from the Crystallography Open Database"}, "ground_state": {"method": "r²SCAN", "program": "dft", "energy_above_hull_meV_per_atom": 0, "magnetic_order": "none"}, "notes_on_the_results": {"notes": ["The bands are r²SCAN's, corrected by a fit to HSE06's own levels at 66 k-points. Near the edges the fit misses a point that is left out of it by about 3 meV, on average.", "The bands have a gap of 4.96 eV, against a gap of 3.91 eV in r²SCAN with spin–orbit coupling.", "Within 0.3 eV of their top, the valence bands have maxima at the zone-boundary point k = (1, 0, 0) (one valley), at the zone-boundary point k = (0.5, 0.5, −0.5) (2 valleys, 0.10 eV lower), at the zone-boundary point k = (0.5, 0.5, 0) (2 valleys, 0.14 eV lower), at a point near k = (0.99, 0.36, 0) (2 valleys, 0.15 eV lower) and further off at other points. Here k is in the reciprocal axes of the conventional cell. Valleys with a barrier of under 15 meV between them count as one.", "The highest power factor is sought among the dopings of 10¹⁷ to 10²¹ per cm³ that give the coefficient the carriers' own sign, and leave the Fermi level within 0.5 eV of the gap. At 300, 600 and 900 K it is still rising at one of those limits."]}, "run_times": {"this_property": ["r²SCAN+SOC single point with band energies, 7 runs (11 atoms, 100 k-points): from 7 s (bands at 109 k-points) to 22 s (bands at 151 k-points) on 16 vCPUs, summing to 83 s.", "Gaussian-process model of a hybrid's correction to the bands, 3 runs: 2 to 3 s each on 4 vCPUs (AMD EPYC), summing to 7 s.", "HSE06+SOC single point with band energies, 2 runs (11 atoms, 50 k-points, light settings): 60 s (bands at 20 k-points) and 93 s (bands at 28 k-points) on 16 vCPUs (Intel Xeon).", "BoltzTraP2, band interpolation and Boltzmann transport (11 atoms, 8 bands, 411 irreducible k-points): 8 s on 4 vCPUs (AMD EPYC).", "BoltzTraP2, band interpolation and search for valleys (11 atoms, 8 bands, 411 irreducible k-points): 4 s on 4 vCPUs (AMD EPYC).", "Together these used 64 vCPU-minutes."]}}